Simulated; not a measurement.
{"step": "CH3CH2CH2CH2* → CH3CH2CHCH2* + H*", "face": "Rh(111)", "about": "Part of a network of reactions for the thermal atomic layer deposition of Rh on itself. The slab was cut from the crystal at rev-vdW-DF2's lattice (a = 3.811 Å), and is 6.6 Å thick, with its lowest 50% of atoms held. In rev-vdW-DF2's tests of this slab with Cl, CO and an adatom, a finer k-mesh than the energies' moved an energy of adsorption by up to 0.01 eV (0.6%), a wider cell (where the site was the same) by 0.04 eV (2.1%), and more held layers by 0.06 eV (3.0%), where the percentages are of those energies' mean size. The clean slab has no moment in rev-vdW-DF2, but r²SCAN+rVV10 has a magnetic state that is 3 meV an atom lower, which isn't used.", "method": "Plane-wave PAW DFT in our DFT code. rev-vdW-DF2 made the structures and vibrations, from starts that learned potentials proposed, and r²SCAN+rVV10, optB88-vdW and RPBE are single points on those structures. optB88-vdW is close kin to rev-vdW-DF2, so their agreement shows little, and RPBE has no dispersion, so it binds large fragments too weakly. A star marks what is adsorbed. Each fragment is alone in its cell on a clean face, where a film that grows is crowded and rough. Energies are electronic, with no zero-point energy unless they say so. The slab is Rh64, with its lowest 32 atoms held, in a cell of 1.01 nm² by 25 Å, with a dipole correction. Its k-mesh is 2×2 shifted for structures and 3×3 shifted for energies, which are extrapolated from a Gaussian smearing of 0.2 eV. Each energy had a search for lower electronic states. rev-vdW-DF2's also tested for a magnet, and the other methods have spin only where it found one. Wavenumbers are with the slab held still, so by the reduced mass the stretch of a bond to one of its atoms is too low, by up to about half where that atom is much the lighter. Reactants and products are each at their lowest found, and apart, from runs that aren't among those timed here. Atoms count as bonded within 1.22 times the sum of their covalent radii plus 0.1 Å, and hollows of different stacking aren't told apart.", "search": "The learned potential PET-MAD began 18 scans and 40 guesses with the bonds half made, and refined the lowest, which it also tried at 24 other places. Another learned potential climbed from 32 copies of the lowest tops. DFT tried 4 of the lowest paths, and a lower one may exist. Moves between sites and conformers are taken to be faster than the step. One calculator jumped between all these structures, which is the likely cause of any warning on its trajectory's energy.", "known_errors": ["Against 15 barriers of small molecules on Ru, Rh, Ir and NiAl, derived from measurements (three are those of functionals that match molecular beams, one of them RPBE), the mean absolute error was 0.41 eV (46% of the mean size) in rev-vdW-DF2, 0.50 (55%) in r²SCAN+rVV10, 0.35 (39%) in optB88-vdW and 0.16 (18%) in RPBE. On average rev-vdW-DF2 put the 7 from the gas 0.56 eV (77%) too low, the 5 splittings on the surface 0.29 eV (31%) too low and the 3 recombinations 0.28 eV (22%) too high. In rev-vdW-DF2, 29 differences between them of over 0.2 eV (0.87 on average) were 58% off, and 86% had the right sign. So rev-vdW-DF2 missed our pass mark (0.2 eV and 25%, with differences under 50% off and 85% right in sign). RPBE met it. Trends between faces are barely tested. No measured case had a halogen, a precursor or a large ligand, or was on Mo or a silicide.", "A random 162 steps were searched again on PET-MAD alone, about three times as hard and from another seed. In rev-vdW-DF2 its top was over 0.1 eV lower (about 14% of a typical barrier) in 24, and that much higher in 11. Only 10 of the lower ones were converged saddles that lead to the products, and those were at most 0.5 eV lower.", "As a test of the program alone, VASP made r²SCAN+rVV10 single points on the same structures for 1099 steps of smaller fragments without spin. Its barriers differed from our DFT code's by a mean 0.004 eV (0.6% of their mean size), and by at most 0.03."], "outcome": "The top is a saddle that was converged on DFT's forces, with a negative curvature along its mode. DFT relaxations from its two sides gave the structures before and after it. Those could stop at 0.05 eV/Å, so either may be a shelf and no true minimum.", "top_above_the_reactants_eV": {"rev-vdW-DF2": 0.32, "r²SCAN+rVV10": 0.26, "optB88-vdW": 0.49, "RPBE": 0.5, "range": "0.24 eV, 61% of their mean size (0.23 eV without RPBE)"}, "reaction_energy_eV": {"rev-vdW-DF2": -0.38, "r²SCAN+rVV10": -0.5, "optB88-vdW": -0.22, "RPBE": -0.13, "range": "0.37 eV, 120% of their mean size (0.28 eV without RPBE)", "signs": "agree"}, "rates": {"about": "By transition-state theory, at kT/h over the highest in free energy of the top and the two sides, with no tunnelling, diffusion or count of equivalent paths. Where two fragments meet, a constant is per site, and is to be multiplied by both coverages. The adsorbate's atoms vibrate harmonically on a rigid slab, with imaginary modes and those under 50 cm⁻¹ raised to that, which understates the entropy of what is loosely bound.", "°C": [200, 300, 400], "forward": {"rev-vdW-DF2_zero_point_change_to_the_top_eV": -0.14, "rev-vdW-DF2_prefactor_over_the_top_at_300_°C_per_s": "7.3e+12", "log10_rate_constant_per_s": {"rev-vdW-DF2": [10.9, 11.3, 11.6], "r²SCAN+rVV10": [11.5, 11.8, 12.0], "optB88-vdW": [9.1, 9.8, 10.3], "RPBE": [9.0, 9.7, 10.2], "range": [2.5, 2.1, 1.8], "range_without_RPBE": [2.4, 2.0, 1.7]}}, "backward": {"rev-vdW-DF2_zero_point_change_to_the_top_eV": 0.01, "rev-vdW-DF2_prefactor_over_the_top_at_300_°C_per_s": "1.5e+13", "log10_rate_constant_per_s": {"rev-vdW-DF2": [5.7, 7.0, 8.0], "r²SCAN+rVV10": [5.0, 6.5, 7.5], "optB88-vdW": [5.5, 6.9, 7.8], "RPBE": [6.4, 7.6, 8.5], "range": [1.4, 1.1, 1.0], "range_without_RPBE": [0.7, 0.5, 0.5]}}}, "in_rev-vdW-DF2": {"apart": {"CH3CH2CH2CH2*": "C to 1 Rh", "CH3CH2CHCH2*": "C to 3 Rh; C to 1 Rh", "H*": "H to 3 Rh"}, "along_the_path": {"before": {"eV_against_the_top_on_the_structures_mesh": -0.23, "parting_C4–H5_Å": 1.14, "bonded": "C to 2 Rh; H to 1 Rh (×2)"}, "top": {"eV_against_the_top_on_the_structures_mesh": 0.0, "parting_C4–H5_Å": 1.48, "bonded": "C to 3 Rh; C to 1 Rh; H to 1 Rh"}, "after": {"eV_against_the_top_on_the_structures_mesh": -0.54, "parting_C4–H5_Å": 2.46, "bonded": "C to 3 Rh; C to 1 Rh; H to 3 Rh"}}, "at_the_top": {"bonds_to_the_slab_Å": {"C1–Rh(s)": [2.28, 2.35, 2.38], "C4–Rh(s)": [2.22], "H5–Rh(s)": [1.66]}, "own_bonds_Å": {"C1–C4": 1.48, "C4–C7": 1.52, "C7–C10": 1.52}, "bader_charge_e": -0.06, "bader_charges_e": {"C1": -0.22, "C4": -0.06, "C7": 0.06, "C10": 0.02}, "work_function_eV": {"clean": 5.43, "with_it": 4.47}, "d_band_centre_of_the_bonded_atoms_when_clean_eV": -1.77, "largest_move_of_a_slab_atom_Å": 0.13, "wavenumbers_cm-1": "817i 44 66 97 116 170 246 279 312 400 461 520 595 762 844 993 1008 1019 1039 1092 1101 1156 1236 1257 1284 1326 1362 1400 1427 1436 1785 2669 2718 2859 2875 2919 2971 2976 3017", "structure_Å": "C1 0.00 0.00 1.78; H2 -0.91 0.59 2.06; H3 0.90 0.61 2.06; C4 0.02 -1.37 2.34; H5 -0.10 -2.55 1.47; H6 -0.92 -1.63 2.84; C7 1.25 -1.77 3.14; H8 2.16 -1.49 2.57; H9 1.26 -1.14 4.06; C10 1.31 -3.24 3.53; H11 2.18 -3.45 4.16; H12 1.39 -3.88 2.63; H13 0.40 -3.55 4.07; Rh(s) 1.39 0.81 0.03; Rh(s) 0.02 -1.57 0.13; Rh(s) -1.36 0.81 0.04"}}, "run_times": ["a search for a fragment's poses with the learned potential PET-MAD (77 atoms): 225 s on 16 vCPUs (AMD EPYC).", "a search for a step's saddles with the learned potential PET-MAD (77 atoms): 600 s on 16 vCPUs (AMD EPYC).", "rev-vdW-DF2 search for a saddle and its ends in our DFT code, with the learned potential PET-MAD choosing the steps, 2 runs (77 atoms): 314 to 675 s each on 16 vCPUs (AMD EPYC).", "rev-vdW-DF2 relaxation of a slab in our DFT code (64 atoms): 27 s on 16 vCPUs (AMD EPYC).", "rev-vdW-DF2 single point on a slab in our DFT code, with a search for lower electronic states, 3 runs (64 to 77 atoms): 18 to 257 s each on 16 vCPUs (AMD EPYC).", "r²SCAN+rVV10 single point on a slab in our DFT code, with a search for lower electronic states, 2 runs (64 to 77 atoms): 101 to 149 s each on 16 vCPUs (AMD EPYC).", "optB88-vdW single point on a slab in our DFT code, with a search for lower electronic states, 2 runs (64 to 77 atoms): 40 to 47 s each on 16 vCPUs (AMD EPYC).", "RPBE single point on a slab in our DFT code, with a search for lower electronic states, 2 runs (64 to 77 atoms): 29 to 39 s each on 16 vCPUs (AMD EPYC).", "searches for saddles and their ends with a learned potential, and not DFT (77 atoms): 16 s on one shared H100.", "rev-vdW-DF2 force constants of an adsorbate by finite differences in our DFT code, 3 runs (77 atoms): 310 to 357 s each on 16 vCPUs (AMD EPYC)."]}